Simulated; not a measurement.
{"formula": "CoPd4Pt4", "space_group": "I4/mmm", "property": "optical response and colour of a metal", "method": {"name": "r²SCAN", "program": "dft", "known_error": "In our tests on 21 metals, its reflectance near 633 nm missed the measured one by 4 percentage points in the median, but by 19 to 28 in copper, TiN and AuAl₂, and in an earlier test by 38 in VN."}, "notes": ["The spectrum is that of independent particles, without local fields or spin–orbit coupling. The free electrons' damping isn't calculated, but taken as 0.1 eV. The transitions between bands are smeared by 0.1 eV, and their lifetimes, which would smooth peaks and dips, are left out.", "A reflectance is a flat surface's at normal incidence, and the colour is that of its mirror reflection in daylight. They and ε are means over polarisations. The film is free-standing and has that mean ε, and the sunlight is AM1.5G. The sphere is far smaller than the wavelength, and a value for a range is a mean over photon energy.", "These are the figures of the magnetic order that is given, and can change much with that order. The plasma energy and colour can be far off if the moments are false.", "The lowest plasmon is taken as the first energy at which ε₁ rises through zero with an ε₂ under 2, or under 5 if that zero is sharp.", "The remaining notes are on the crystal's structure and ground state.", "r²SCAN puts the magnetic metals Cr, Fe and Co too low in energy beside many of their compounds, so one that has been made can seem unstable, most of all where that element is among its competing phases.", "r²SCAN can give a metal moments that are too large, or that the real one lacks, and can choose the wrong order."], "values": {"unscreened_plasma_energy_of_free_electrons_eV": 5.81, "least_unscreened_plasma_energy_over_polarisations_eV": 5.7, "polarisation_of_plasmon_and_onset": "none, as they are those of the mean ε", "lowest_plasmon_eV": null, "interband_onset_eV": null, "reflectance_percent": {"450 nm": 67, "550 nm": 70, "633 nm": 71, "650 nm": 72}, "permittivity_at_633_nm": {"ε1": -16, "ε2": 24}, "interband_ε2": {"0.5 eV": 106, "0.75 eV": 64, "1 eV": 50, "1.25 eV": 39, "1.5 eV": 33, "2 eV": 23, "3 eV": 12, "5 eV": 4.7}, "plasmonic_quality_−ε1/ε2_at_633_nm": 0.69, "colour_CIELAB": {"L*": 87, "a*": 0, "b*": 3, "C*": 3}, "sunlight_absorbed_by_an_opaque_piece_percent": 26, "daylight_through_a_10_nm_film_percent": 18, "width_of_hyperbolic_range_eV": 0.0, "absorption_of_a_small_sphere_in_water_um2_per_um3": {"400 to 700 nm": 13, "700 to 1350 nm": 2.9}, "mean_interband_ε2_from_800_to_2500_nm": 54}, "structure": {"cell": {"a": 8.252, "c": 3.911}, "sites": [["Co", "2a", 0, 0, 0], ["Pd", "8i", 0.3291, 0, 0], ["Pt", "8h", 0.337, 0.337, 0]], "relaxed_in": "r²SCAN", "starting_structure": "a calculated one from the Alexandria database"}, "ground_state": {"method": "r²SCAN", "program": "dft", "energy_above_hull_meV_per_atom": 18, "magnetic_order": "ferromagnetic"}, "notes_on_the_results": {"notes": ["The free electrons' plasma energy is 5.81 eV (5.9 across c and 5.7 along c). The mean ε₁ first rises through zero at 7.51 eV, but with an ε₂ of 2.9 that is too damped to count as a plasmon. With such a loss a zero counts only if its width is under a fifth of its energy, and this one's width is 5.66 eV. The mean ε has no plasmon up to 24 eV.", "The mean ε₂ of the transitions between bands is already over 1 at 0.3 eV, the lowest energy that is looked at, so no onset is given.", "The absorption of a small sphere of it in water has no strong, clear peak between 0.5 and 5 eV, but rises to 111 μm² per μm³ by 5 eV. The sphere's plasmon needs ε₁ near −3.5 and a small ε₂."]}, "run_times": {"this_property": ["r²SCAN single point with independent-particle optics (9 atoms, 648 k-points, 173 bands, k·p interpolation between the k-points, spin-polarised): 6.1 min on 4 vCPUs (AMD EPYC)."]}}